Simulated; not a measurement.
{"formula": "V2Pd3Pt4", "space_group": "C2/m", "property": "altermagnetism and spin splitting", "method": {"name": "r²SCAN", "program": "dft", "known_error": "Its classing of a given order agreed with a second analysis for all 137 antiferromagnets in our tests, so it is as sure as the calculated order and structure."}, "notes": ["The values leave out spin–orbit coupling.", "The remaining notes are on the crystal's structure and ground state.", "r²SCAN can give a metal moments that are too large, or that the real one lacks, and can choose the wrong order."], "structure": {"cell": {"a": 8.723, "b": 3.878, "c": 8.213, "beta": 108.51}, "sites": [["V", "4i", 0.3318, 0, 0.7759], ["Pd", "2a", 0, 0, 0], ["Pd", "4i", 0.3309, 0, 0.4454], ["Pt", "4i", -0.0006, 0, 0.3285], ["Pt", "4i", 0.3322, 0, 0.109]], "relaxed_in": "r²SCAN", "starting_structure": "a calculated one from the Alexandria database"}, "values": {"is_altermagnet": false, "largest_spin_moment_within_a_sphere_μB": 1.35}, "ground_state": {"method": "r²SCAN", "program": "dft", "energy_above_hull_meV_per_atom": 13, "magnetic_order": "antiferromagnetic"}, "notes_on_the_results": {"notes": ["In the calculated order, spins are opposed in all of the V–V pairs at 3.88 Å and in all at 3.91 Å. The real crystal's pattern can be another.", "It isn't an altermagnet, since a translation takes one spin's atoms to the other's, which makes the two spins' bands the same at every k-point. None of the orders that were searched is one."]}}